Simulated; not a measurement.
{"formula": "Sr3CoTi2O9", "space_group": "P-3m1", "property": "surface energy and band edges", "of": {"face": "(1 0 -1 0)", "terminations": ["half a plane of O, with SrCoO at 0.77 Å beneath it as cut", "half a plane of O, with SrTiO at 0.79 Å, 2 O at 1.59 Å and SrTiO at 2.39 Å beneath it as cut"]}, "method": {"name": "r²SCAN+U (U = 2.3 eV on Co and 1.4 eV on Ti) on a slab", "program": "dft"}, "notes": ["The cut leaves half of one plane on each side, and a face that ends in a whole plane can have very different values.", "The cut breaks 27.5 Sr–O (2.70 to 2.75 Å), 5.5 Co–O (1.88 Å) and 5.5 Ti–O (1.94 to 1.96 Å) bonds per nm², for the two new faces together.", "The slab's two sides differ, so its energy and stress are their means, and any pair of numbers is in the order of the terminations.", "With a U, the d or f electrons at a face may have several states, and no other was sought.", "The slab is bare and stoichiometric. A learned potential (PET-OMat) chose its cut.", "The remaining notes are on the crystal's structure and ground state.", "In our tests on oxides, the gap in r²SCAN with a U missed measured ones by 0.5 eV on average, and was about as often too wide as too narrow.", "r²SCAN+U can choose the wrong magnetic order, or give one to a crystal that really has none."], "caution": "Some of these results are doubtful; see the notes after them.", "values": {"mean_surface_energy_J_per_m2": null, "ionisation_energy_eV": null, "electron_affinity_eV": null}, "structure": {"cell": {"a": 5.451, "c": 6.68}, "sites": [["Sr", "1a", 0, 0, 0], ["Sr", "2d", "1/3", "2/3", 0.3374], ["Co", "1b", 0, 0, 0.5], ["Ti", "2d", "1/3", "2/3", 0.829], ["O", "3e", 0.5, 0, 0], ["O", "6i", 0.1631, 0.8369, 0.6624]], "relaxed_in": "r²SCAN+U (U = 2.3 eV on Co and 1.4 eV on Ti)", "starting_structure": "a calculated one from the Alexandria database", "slab": {"atoms": 150, "thickness_A": 23.6, "surface_cell": {"a": 8.62, "b": 8.62, "gamma": 101.6}}}, "ground_state": {"method": "r²SCAN+U", "program": "dft", "energy_above_hull_meV_per_atom": 24, "magnetic_order": "antiferromagnetic"}, "notes_on_the_results": {"notes": ["As cut, the slab has an electric field inside, from a polar cut or from charge that passes between its sides, and it wasn't relaxed. Another termination of this face needn't have one. Such a field tilts a slab's levels, and makes its energy depend on its thickness. So its figures are unreliable, and none is given as a value."], "on_the_method": {"known_error": "None applies, since it gives no value."}}, "run_times": {"this_property": ["The learned potential PET-OMat, first guess at the structure, which DFT may not use (30 atoms): 13 s on 4 vCPUs (AMD EPYC).", "The learned potential PET-OMat, screening and relaxations of candidate slabs, 4 runs: from 51 s (at most 96 atoms, 1 face) to 7.6 min (at most 200 atoms, 6 faces) on 16 vCPUs, summing to 15 min.", "r²SCAN+U single point, 13 runs (spin-polarised): from 39 s (30 atoms, 54 k-points) to 16 min (150 atoms, 9 k-points, cell with vacuum) on 16 vCPUs, summing to 54 min.", "r²SCAN+U single point, 2 runs (spin-polarised, cell with vacuum): 40 min (90 atoms, 70 k-points) and 59 min (150 atoms, 49 k-points) on 32 vCPUs (Intel Xeon).", "r²SCAN+U relaxation in a fixed cell, 6 runs (spin-polarised): from 81 s (30 atoms, 54 k-points, 6 steps) to 11 min (90 atoms, 4 k-points, cell with vacuum, 21 steps) on 16 vCPUs, summing to 29 min.", "r²SCAN+U single point with band energies (30 atoms, 24 k-points, bands at 1 k-point, spin-polarised): 10 s on 16 vCPUs (AMD EPYC).", "HSE06 single point with band energies (30 atoms, 24 k-points, bands at 4 k-points, spin-polarised): 4.5 min on 16 vCPUs (Intel Xeon).", "Together these used 80 vCPU-hours.", "These runs were for 4 cuts of its faces together."]}}